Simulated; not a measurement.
{"formula": "La3PbC", "space_group": "Pm-3m", "property": "phonon-limited electrical resistivity", "method": {"name": "Harmonic phonons and their coupling to the electrons by linear response in r²SCAN, without spin–orbit coupling, and then the Boltzmann equation, whose result our own script scales to the converged plasma energy", "program": "dft", "known_error": "In our tests it gave 0.35 to 1.6 times the measured resistivities of 37 compounds, and typically 0.85 times."}, "notes": ["The mesh of phonons stands for a supercell 16 Å wide. The electrons' smearing of 0.4 eV, with which the phonons were calculated, can hide a weak charge-density wave. For the sums over the Fermi surface, the phonons and their coupling were interpolated onto a much denser mesh.", "Spin–orbit coupling is left out, which may matter with Pb.", "In our tests on 20 superconductors, λ in r²SCAN was typically 1.5 times the value inferred from experiment."], "caution": "Some of these results are doubtful; see the notes after them.", "structure": {"cell": {"a": 5.24}, "sites": [["La", "3c", 0, 0.5, 0.5], ["Pb", "1a", 0, 0, 0], ["C", "1b", 0.5, 0.5, 0.5]], "relaxed_in": "r²SCAN", "starting_structure": "a calculated one from the Materials Project"}, "values": {"resistivity_300K_microohm_cm": 96, "resistivity_rise_300K_percent_per_K": 0.36, "resistivity_77K_microohm_cm": 17, "resistivity_of_8nm_wire_along_best_of_three_axes_300K_microohm_cm": 120, "current_weighted_mean_free_path_300K_nm": 2.8, "drude_lifetime_300K_fs": 5.8, "electronic_thermal_conductivity_by_wiedemann_franz_300K_W_per_m_K": 7.6, "plasma_energy_eV": 2.9, "root_mean_square_fermi_speed_1e6_m_per_s": 0.44, "states_of_both_spins_at_fermi_level_per_eV_per_atom": 0.49, "electron_phonon_coupling_lambda": 0.73, "transport_electron_phonon_coupling": 0.78, "phonon_energy_below_which_half_of_the_transport_coupling_lies_meV": 10, "phonon_energy_below_which_half_of_the_resistivity_at_77K_lies_meV": 8.3}, "ground_state": {"method": "r²SCAN", "program": "dft", "energy_above_hull_meV_per_atom": 0, "magnetic_order": "none"}, "notes_on_the_results": {"notes": ["In μΩ cm, the resistivity is 1207 times the transport coupling, λ_tr, over the square of the plasma energy in eV, times 0.96 for how fully 300 K excites the phonons, and times 0.93 for the rest: the current favours the states that scatter least, and the bands change within kT of the Fermi level. The rise with temperature and the value at 77 K are by Ziman's formula, which at 77 K lay 10 to 80% above the full Boltzmann equation in our tests.", "The mean free path is so short that a real crystal's resistivity would begin to saturate, below the value given. The wire is a square one along an edge of the cubic cell, whose walls scatter every electron diffusely. Wires in other directions may differ: in our two tests on cubic metals, they gave up to 7% more in NiAl, and about twice as much in ReO₃.", "The mean free path isn't scaled to the converged plasma energy, and its convergence with the mesh for the Fermi surface wasn't checked. With an eighth of the points on the mesh for the Fermi surface, the resistivity comes out 4% lower, and the wire's differs by 3%. The full mesh's density of states is within 3% of the converged one. The phonons' own mesh wasn't refined. The phonons were calculated directly at none of the wavevectors that would double the primitive cell, so an instability there could be missed."]}, "run_times": {"this_property": ["r²SCAN single point, 2 runs (5 atoms): 5 s (54 k-points) and 8 s (686 k-points) on 4 vCPUs (AMD EPYC).", "r²SCAN relaxation (5 atoms, 256 k-points, 2 steps): 7 s on 4 vCPUs (AMD EPYC).", "r²SCAN DFPT electron–phonon coupling with its ground state, Boltzmann resistivity and Eliashberg equations (5 atoms, 6×6×6 k-mesh, 3×3×3 q-mesh, 16×16×16 fine k- and q-mesh): 3.2 min on 16 vCPUs (AMD EPYC).", "Together these used 53 vCPU-minutes."]}}